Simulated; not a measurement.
{"film": "amorphous Ga–Zn oxide (Ga:Zn = 1:2)", "defect": "an oxygen vacancy", "method": "Plane-wave PAW DFT in VASP 6.6.1, with the potentials In_d, Ga_d_GW, Zn, O and H, at 450 eV, in a periodic amorphous cell of about 72 metal atoms, made self-consistent at the one k-point (¼, ¼, ¼). Each run begins with a rough one in PBEsol, which in a charged cell gives a BRMIX warning, as it starts from neutral atoms. Every run is a single point at a structure that r²SCAN relaxed in our DFT code, in a cell that a learned potential had quenched. A defect's structure is a minimum from a search about one site. It needn't be the lowest there, nor its charge the stable one. The cell has one defect for about 100 O, and a uniform background cancels any charge. Its O are matched to the perfect film's by the least movement, which also names any vacant site, and a distance from the defect is from the nearest of that site and its H. r²SCAN and LAK are meta-GGAs, and HSE06 is a screened hybrid. A quadrupole coupling, as NMR sees it, is C_Q = eQV_zz/h, where V_zz is the largest principal value in size of the electric field gradient at the nucleus, with the atoms at rest and no spin. η is that tensor's asymmetry, from 0 to 1, and near 1 the sign of C_Q means little. Q is 2.85783 for ²H, −25.58 for ¹⁷O, 772 for ¹¹⁵In, 107 for ⁷¹Ga and 122 for ⁶⁷Zn, in mb (Pyykkö, Mol. Phys. 116, 1328, 2018), the last good to 8%. The cores are frozen, so their polarisation is left out. The atoms described are any H, any hydroxyl's O, the nearest metal to any H on metal and, where electrons are trapped, the nearby metal or pair of metals whose spheres gain most s electrons in r²SCAN. Beside an H, those must also match the metals that hold the electrons in our DFT code. If that leaves no O or no metal, the most changed one is added, which is that within 4 Å whose 1s level the defect moves most, up or down. In, Ga and Zn count as bonded to O within 2.65, 2.35 and 2.5 Å, and to H within 2.45, 2.2 and 2.25, and H to O within 1.3.", "film's_making": "The film is modelled by 7 cubic, periodic and stoichiometric cells of 156 atoms, with no surface and no hydrogen of their own. A learned potential cooled each from a melt, at 30 K/ps from 1,900 to 700 K, at no pressure. Most compositions were cooled more slowly, but those like this one then tend to crystallise. 1 more of this film's cells was dropped for beginning to crystallise. r²SCAN relaxed the cells to zero pressure, though a cube keeps a shear stress of about 1 GPa, and aged them: it put a vacancy (neutral, and +2) or a proton at each O, or a hydride beside each metal atom, relaxed, undid that and relaxed again, and kept any form that was over 0.04 eV lower with no O–O or metal–metal bond. A wider search can still find lower ones. A sputtered or ALD film isn't made so, and its structure may differ.", "known_errors": "Against PySCF's r²SCAN with all electrons in 11 small molecules, the gradients at In, Ga and Zn were on average 10 to 12% too small with the usual potentials, and 2 to 4% with semicore ones, which free the next s and p shells. With either they were about 4% too small at O, and 3% too large at H. In four cells of amorphous InGaZnO₄, semicore potentials raised In's by 10%, Ga's by 9% and Zn's by 4%. No value here is corrected for that. In five defects' cells with the usual potentials, a cutoff of 600 eV or four k-points moved an element's in r²SCAN by under 1% on average. No larger cell was tried, and no second code has repeated a film.", "lab_check": "Against seven measured couplings of Zn, Ga and O in crystalline oxides and hydroxides, r²SCAN's median miss was 20%, which misses our bar of 15%, LAK's 20% and HSE06's 18%. r²SCAN's were 20 to 26% too small at three Ga, 43% at the one Zn, and up to 17% too large at three O. With semicore potentials, which we tried afterwards, its median miss was 18%. We found none at In or H, or in a film.", "series": "Quadrupole couplings: oxygen vacancies in amorphous Ga–Zn oxide (Ga:Zn = 1:2)", "cell": {"name": "cell 3, site 124", "atoms_with_no_defect": "Ga24 Zn48 O84", "side_Å": 12.61, "film's_density_g/cm³": 5.14}, "charge": "0", "metals_about_the_vacant_site_in_the_perfect_film": "GaZn3", "atoms_within_4_Å_of_the_defect_or_described_below,_by_their_numbers_in_this_cell,_xyz_in_Å": "the vacant site: 0.00 0.00 0.00; Ga 17: -0.37 -0.77 -1.14; Zn 34: -1.78 -0.23 0.81; O 111: 1.41 -0.17 -1.44; O 124: 0.69 1.81 1.11; Zn 43: 2.13 1.05 -0.03; Zn 24: 0.24 0.52 2.41; O 74: 0.21 -2.69 -1.02; O 149: -1.15 -0.87 2.56; O 137: -1.14 -0.60 -2.90; O 76: -2.40 1.70 1.58; O 97: -0.08 1.94 -2.74; Ga 14: 1.34 0.84 -3.01; Zn 52: -2.40 2.69 -0.17; O 90: -2.85 1.48 -1.66; O 122: 2.68 -2.34 0.65; Ga 11: 0.79 3.51 0.42; Ga 21: 1.99 -3.04 -0.87; O 110: -3.65 -0.84 0.49; O 93: 2.34 3.06 -0.54; O 128: 3.87 0.37 0.42; O 133: 1.72 0.01 3.56", "about_this_form": ["The film doesn't go back once this defect is undone, so its changes include a lasting rearrangement."], "nuclei": [{"nucleus": "¹⁷O of atom 111", "is": "the most changed O within 4 Å", "neighbours_(and_how_many_O_each_metal_has)": "Ga at 1.86 Å (4 O), Ga at 1.91 Å (3 O), Zn at 1.99 Å (4 O)", "from_the_defect_Å": 2.02, "in_the_perfect_film": "Ga at 1.89 Å (4 O), Ga at 1.92 Å (4 O), Zn at 2.04 Å (4 O), Zn at 2.06 Å (4 O)", "moved_from_there_Å": 0.74, "in_the_perfect_film_in_r²SCAN": {"C_Q_MHz": -1.49, "η": 0.48}, "C_Q_MHz": {"r²SCAN": 3.11, "LAK": 2.92, "HSE06": 3.24}, "η": {"r²SCAN": 0.4, "LAK": 0.41, "HSE06": 0.4}}, {"nucleus": "⁷¹Ga of atom 17", "is": "a metal with a share of the trapped electrons", "neighbours": "O at 1.91, 1.93 and 2.00 Å; nearest metal Zn at 2.47 Å", "from_the_defect_Å": 1.42, "in_the_perfect_film": "O at 1.82, 1.87, 1.89 and 1.89 Å; nearest metal Zn at 2.89 Å", "moved_from_there_Å": 0.66, "s_electrons_gained_in_r²SCAN": 0.13, "in_the_perfect_film_in_r²SCAN": {"C_Q_MHz": -19.4, "η": 0.41}, "C_Q_MHz": {"r²SCAN": -26.9, "LAK": -28.3, "HSE06": -28.1}, "η": {"r²SCAN": 0.66, "LAK": 0.64, "HSE06": 0.65}}, {"nucleus": "⁶⁷Zn of atom 34", "is": "a metal with a share of the trapped electrons", "neighbours": "O at 1.96, 2.00 and 2.17 Å; nearest metal Ga at 2.47 Å", "from_the_defect_Å": 1.97, "in_the_perfect_film": "O at 1.91, 1.93, 1.97 and 2.20 Å; nearest metal Zn at 2.62 Å", "moved_from_there_Å": 0.33, "s_electrons_gained_in_r²SCAN": 0.07, "in_the_perfect_film_in_r²SCAN": {"C_Q_MHz": 21.2, "η": 0.75}, "C_Q_MHz": {"r²SCAN": 20.8, "LAK": 21.6, "HSE06": 21.9}, "η": {"r²SCAN": 0.53, "LAK": 0.57, "HSE06": 0.58}}], "other_atoms_within_4_Å": {"columns": "the atom (and its neighbours), its distance from the defect in Å, C_Q in MHz in the perfect film in r²SCAN, the same here in r²SCAN, LAK and HSE06, and η here in r²SCAN", "rows": ["O 124 (GaZn2, was Ga2Zn2) 2.23 3.74 5.36 5.01 5.54 0.84", "Zn 43 (4 O) 2.37 27.8 24.0 24.3 24.2 0.58", "Zn 24 (4 O) 2.47 24.1 28.2 29.0 28.8 0.42", "O 74 (Ga3) 2.88 6.15 5.44 4.98 5.69 0.26", "O 149 (Zn4) 2.94 -1.69 2.57 2.39 2.64 0.56", "O 137 (Ga2Zn2, was GaZn2) 3.17 -4.83 3.41 3.18 3.53 0.74", "O 76 (GaZn3) 3.34 2.48 2.67 2.63 2.72 0.83", "O 97 (Ga2Zn) 3.36 4.32 4.62 4.20 4.83 0.70", "Ga 14 (4 O) 3.39 18.4 8.1 7.9 8.2 0.74", "Zn 52 (4 O) 3.61 -4.5 4.9 4.9 5.0 0.45", "O 90 (Ga2Zn) 3.61 5.77 5.93 5.57 6.09 0.37", "O 122 (Ga2Zn) 3.62 4.78 5.05 4.71 5.23 0.70", "Ga 11 (4 O) 3.63 -3.9 14.4 14.4 14.9 0.29", "Ga 21 (4 O) 3.74 -12.6 16.1 16.1 16.5 0.20", "O 110 (GaZn3) 3.78 -1.99 -1.81 -1.77 -1.78 0.41", "O 93 (GaZn3) 3.89 2.85 -2.16 -2.06 -2.26 0.22", "O 128 (GaZn2) 3.91 5.43 5.29 4.96 5.46 0.61", "O 133 (Zn4) 3.95 1.40 -2.07 -1.98 -2.13 0.20"]}, "run_times": ["r²SCAN ground state, with core levels and field gradients, in VASP, 2 runs (155 to 156 atoms): 352 to 485 s each on 16 vCPUs (AMD EPYC, Intel Xeon).", "LAK ground state, with core levels and field gradients, in VASP (155 atoms): 508 s on 16 vCPUs (Intel Xeon).", "HSE06 ground state, with core levels and field gradients, in VASP (155 atoms): 2,887 s on 16 vCPUs (AMD EPYC)."]}